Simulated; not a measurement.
{"fragment": "Ir(CH3C(O)CC(CH3)O)", "formula": "IrC5H6O2", "face": "Ir(211)", "about": "Part of a network of reactions for the thermal atomic layer deposition of Ir on itself. The slab was cut from the crystal at rev-vdW-DF2's lattice (a = 3.859 Å), and is 8.5 Å thick, with its lowest 50% of atoms held. It has (111) terraces three atoms wide, between (100) steps. In rev-vdW-DF2's tests of this slab with Cl, CO and an adatom, a finer k-mesh than the energies' moved an energy of adsorption by up to 0.008 eV (0.4%), a wider cell (where the site was the same) by 0.009 eV (0.5%), and more held layers by 0.02 eV (1.2%), where the percentages are of those energies' mean size.", "method": "Plane-wave PAW DFT. rev-vdW-DF2 made the structures and vibrations, from starts that learned potentials proposed, and r²SCAN+rVV10, optB88-vdW and RPBE are single points on those structures. optB88-vdW is close kin to rev-vdW-DF2, so their agreement shows little, and RPBE has no dispersion, so it binds large fragments too weakly. A star marks what is adsorbed. Each fragment is alone in its cell on a clean face, where a film that grows is crowded and rough. Energies are electronic, with no zero-point energy unless they say so. The slab is Ir72, with its lowest 36 atoms held, in a cell of 1.09 nm² by 27.5 Å, with a dipole correction. Its k-mesh is 2×2 shifted for structures and 3×3 shifted for energies, which are extrapolated from a Gaussian smearing of 0.2 eV. Each energy had a search for lower electronic states. rev-vdW-DF2's also tested for a magnet, and the other methods have spin only where it found one. Free molecules and solids were relaxed in rev-vdW-DF2 too, in cells and meshes of their own, and each method has one cutoff for them and the slab. Atoms count as bonded within 1.22 times the sum of their covalent radii plus 0.1 Å, and hollows of different stacking aren't told apart. Wavenumbers are with the slab held still, so by the reduced mass the stretch of a bond to one of its atoms is too low, by up to about half where that atom is much the lighter.", "search": "The learned potential PET-MAD relaxed 112 starts, which were made by docking it at random sites. It then tried 96 changes to the lowest. Another learned potential relaxed 144 more starts. DFT relaxed 5 of the proposed structures.", "known_errors": ["Against 9 binding energies of H, O and small molecules on Ru, Rh and Ir, derived from measurements, the mean absolute error was 0.33 eV (29% of the mean size) in rev-vdW-DF2, 0.49 (43%) in r²SCAN+rVV10, 0.33 (29%) in optB88-vdW and 0.29 (25%) in RPBE. In rev-vdW-DF2, all of them were too strong. RPBE's error is mostly that of NH₃ and two alkanes, which it binds too weakly or not at all. In rev-vdW-DF2, 7 differences between them of over 0.2 eV (0.61 on average) were 25% off, and 100% had the right sign. So rev-vdW-DF2 missed our pass mark (0.2 eV and 25%, with differences under 50% off and 85% right in sign). Trends between faces are barely tested. No measured case had a halogen, a precursor or a large ligand, or was on Mo or a compound.", "In all 26 whole reactions that were checked against tabulated enthalpies (of metal halides, carbonyls and RuO₄), all four methods put the way from the gaseous precursor to the film too far uphill, by a mean 1.6 to 1.9 eV a molecule (47% to 57% of the mean size). Their spread doesn't show this error, and how it's shared among the steps is unknown.", "A random 75 early fragments were searched again, about three times as hard and from another seed. In rev-vdW-DF2 that found a state over 0.1 eV lower (3% of a mean formation energy) in 6 of them, by at most 0.8 eV. The larger ones among them had had about 50 to 65 starts on PET-MAD, where later ones have 112."], "first_starts_that_became_something_else_on_PET-MAD": {"Ir* + CH3C(O)CC(CH3)O*": 1, "Ir(CH3CC(O)C(CH3)O)*": 1}, "formation_energy_eV": {"reaction": "Ir(solid) + 5 CH4(g) + 2 H2O(g) → Ir(CH3C(O)CC(CH3)O)* + 9 H2(g)", "rev-vdW-DF2": 4.28, "r²SCAN+rVV10": 4.63, "optB88-vdW": 4.23, "RPBE": 6.57, "range": "2.34 eV, 47% of their mean size (0.40 eV without RPBE)", "signs": "agree"}, "in_rev-vdW-DF2": {"bonded": "Ir to 5 Ir; O to 1 Ir; C to 2 Ir; C to 1 Ir", "bonds_to_the_slab_Å": {"Ir1–Ir(s)": [2.54, 2.55, 2.58, 2.59, 2.72], "O7–Ir(s)": [2.05], "C8–Ir(s)": [2.08, 2.24], "C9–Ir(s)": [2.21]}, "own_bonds_Å": {"C2–C6": 1.5, "C6–O7": 1.28, "C6–C8": 1.44, "C8–C9": 1.5, "C9–C10": 1.52, "Ir1–O14": 1.91, "C9–O14": 1.41}, "bader_charge_e": -0.5, "bader_charges_e": {"Ir1": 0.32, "C2": 0.02, "C6": 0.75, "O7": -1.04, "C8": -0.25, "C9": 0.41, "C10": 0.02, "O14": -0.92}, "work_function_eV": {"clean": 5.53, "with_it": 4.76}, "d_band_centre_of_the_bonded_atoms_when_clean_eV": -2.08, "largest_move_of_a_slab_atom_Å": 0.24, "wavenumbers_cm-1": "46 80 102 119 131 144 166 184 217 228 244 268 313 370 393 475 553 594 617 669 812 848 954 977 984 991 1043 1145 1285 1325 1341 1354 1377 1408 1418 1424 2774 2928 2949 3016 3023 3061", "poses_and_their_eV_above_it_on_the_structures_mesh": [["Ir to 5 Ir; O to 1 Ir; C to 2 Ir; C to 1 Ir", 0.0], ["Ir to 5 Ir; O to 1 Ir; C to 2 Ir; C to 1 Ir", 0.06], ["Ir to 5 Ir; C to 2 Ir; O to 1 Ir", 0.1], ["Ir to 5 Ir; O to 1 Ir; C to 1 Ir", 0.11], ["Ir to 5 Ir; C to 1 Ir; O to 1 Ir", 0.27]], "structure_Å": "Ir1 0.00 0.00 0.75; C2 -0.55 3.81 3.60; H3 0.22 3.22 4.10; H4 -1.41 3.14 3.43; H5 -0.87 4.64 4.24; C6 -0.10 4.33 2.28; O7 -0.43 5.54 2.00; C8 0.63 3.53 1.33; C9 1.22 2.19 1.65; C10 2.48 2.15 2.52; H11 2.90 1.13 2.54; H12 2.23 2.44 3.56; H13 3.25 2.86 2.16; O14 0.33 1.23 2.18; Ir(s) -0.87 1.02 -1.40; Ir(s) 1.31 -0.75 -1.36; Ir(s) 1.62 1.81 -0.49; Ir(s) -0.21 -2.47 0.04; Ir(s) -2.32 -0.79 0.02; Ir(s) -0.22 6.15 0.06; Ir(s) -0.50 3.59 -0.61; Ir(s) 1.94 4.43 0.00"}, "run_times": ["a search for a fragment's poses with the learned potential PET-MAD (86 atoms): 1,569 s on 16 vCPUs (Intel Xeon).", "relaxations with a learned potential, and not DFT (86 atoms): 28 s on one shared H100.", "rev-vdW-DF2 relaxation of a slab, 6 runs (72 to 86 atoms): 37 to 1,134 s each on 16 vCPUs (AMD EPYC, Intel Xeon).", "rev-vdW-DF2 single point on a slab, with a search for lower electronic states, 3 runs (72 to 86 atoms): 43 to 546 s each on 16 vCPUs (AMD EPYC).", "r²SCAN+rVV10 single point on a slab, with a search for lower electronic states, 2 runs (72 to 86 atoms): 202 to 302 s each on 16 vCPUs (AMD EPYC).", "optB88-vdW single point on a slab, with a search for lower electronic states, 2 runs (72 to 86 atoms): 76 to 217 s each on 16 vCPUs (AMD EPYC, Intel Xeon).", "RPBE single point on a slab, with a search for lower electronic states, 2 runs (72 to 86 atoms): 53 to 58 s each on 16 vCPUs (AMD EPYC).", "rev-vdW-DF2 force constants of an adsorbate by finite differences in the DFT code, 3 runs (86 atoms): 651 to 916 s each on 16 vCPUs (AMD EPYC, Intel Xeon)."]}